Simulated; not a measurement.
{"formula": "SrRhSi2", "space_group": "R-3m", "property": "plasma frequency and Fermi velocity", "method": {"name": "r²SCAN", "program": "The DFT code and BoltzTraP2 26.3.1", "known_error": "In our tests on 28 metals, its plasma frequencies missed the measured ones by 13% in the median and were mostly too high, most of all in the magnets Fe and FeSn, at 1.7 and 2.6 times the measured."}, "notes": ["BoltzTraP2 interpolated the bands from 264 irreducible k-points. The sums over the Fermi surface are at 300 K, without spin–orbit coupling. The plasma frequency is Drude's, unscreened. All electrons are taken to have one mean free path λ, which isn't calculated. Correlations that make electrons heavier are left out."], "structure": {"cell": {"a": 4.075, "c": 16.776}, "sites": [["Sr", "3a", 0, 0, 0], ["Rh", "3b", 0, 0, 0.5], ["Si", "6c", 0, 0, 0.2045]], "relaxed_in": "r²SCAN", "starting_structure": "a calculated one from the Alexandria database"}, "values": {"plasma_frequency_eV": 4.42, "rms_fermi_velocity_1e5_m_per_s": 4.98, "resistivity_times_mean_free_path_1e-16_ohm_m2": 13.9, "lowest_plasma_frequency_eV": 2.64, "highest_plasma_frequency_eV": 5.08, "resistivity_times_mean_free_path_along_best_axis_1e-16_ohm_m2": 11.2, "resistivity_times_mean_free_path_along_worst_axis_1e-16_ohm_m2": 26.8}, "ground_state": {"method": "r²SCAN", "program": "dft", "energy_above_hull_meV_per_atom": 75, "magnetic_order": "none"}, "notes_on_the_results": {"notes": ["The plasma frequency is 5.08 eV in the ab plane and 2.64 along c, with a root mean square of 4.42. On their own k-mesh, these sums have 0.61 states per eV and atom at the Fermi level.", "The resistivity times λ is 11.2 × 10⁻¹⁶ Ω m² in the ab plane and 26.8 along c, with a harmonic mean of 13.9.", "The remaining notes are on the crystal's structure and ground state.", "Another structure of this formula, one from Alexandria in space group P2_1/m, lies 57 meV per atom below the crystal."]}, "run_times": {"this_property": ["r²SCAN single point with band energies, 3 runs (4 atoms, 675 k-points): from 10 s (bands at 133 k-points) to 20 s (bands at 264 k-points) on 4 vCPUs (Intel Xeon), summing to 46 s.", "BoltzTraP2, band interpolation and Boltzmann transport, 2 runs (4 atoms, 4 bands): 5 s (133 irreducible k-points) and 6 s (264 irreducible k-points) on 4 vCPUs (AMD EPYC).", "Together these used 3.8 vCPU-minutes."]}}